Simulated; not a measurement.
{"formula": "WMoO6", "space_group": "P2_1/c", "property": "orbital make-up of the electronic states", "method": {"name": "r²SCAN, with Löwdin's projections of the states", "program": "our DFT code", "known_error": "In our tests on 61 crystals, our DFT code and VASP agreed within 0.05 eV on a centre and 1 point on a share nine times in ten, but another choice of orbitals often changes a share by 10 to 60% of itself, and typically moves a centre by 0.1 eV, or by 0.3 for an early metal's d and 0.7 for a metal's p."}, "notes": ["Our DFT code projects the states on free atoms' orbitals, made orthogonal by Löwdin's method, and our own script averages over energy, so counts and shares are approximate.", "A shell's centre is the mean energy of the middle 80% of its filled states, over all its element's atoms, and its marks are the means around their 10% and 90% points. Its count includes its share of the bonds, so a formally empty shell has one too.", "What a shell has below the lowest energy that is counted, as in the 2s bands of N, O and F, is left out, so its count can be short.", "Energies are from the valence-band top, and states are counted down to −12 eV. A shell may have gaps between its marks, so its centre is a mean and needn't be a level. Weight in a distant band can pull a mark far out, and the centre too.", "The shares of the highest filled and the lowest empty state are means over any states that are degenerate with them. Those within 0.3 eV can differ, since a flatter band nearby can outweigh that state.", "The rest of the states lies in shells that aren't named, such as most elements' outer s, or in no orbital, as between the atoms. Most metals' empty p shells aren't projected on, so their neighbours' counts and shares take in part of that weight.", "These states are calculated without spin–orbit coupling, which would split W 5d."], "structure": {"cell": {"a": 5.208, "b": 5.319, "c": 9.074, "beta": 125.02}, "sites": [["W", "2a", 0, 0, 0], ["Mo", "2d", 0.5, 0, 0.5], ["O", "4e", 0.1781, 0.2167, 0.4626], ["O", "4e", 0.2476, 0.7171, 0.4626], ["O", "4e", 0.3247, 0.0095, 0.2503]], "relaxed_in": "r²SCAN", "starting_structure": "a calculated one from the Materials Project"}, "values": {"filled_shells": {"W 5d": {"electrons_per_atom": 3.0, "centre_eV": -4.31, "lower_mark_eV": -6.4, "upper_mark_eV": -2.3}, "Mo 4d": {"electrons_per_atom": 3.3, "centre_eV": -4.37, "lower_mark_eV": -6.6, "upper_mark_eV": -2.3}, "O 2p": {"electrons_per_atom": 4.8, "centre_eV": -2.55, "lower_mark_eV": -5.6, "upper_mark_eV": -0.5}}, "shares_within_0.3_eV_of_the_valence_band_top_percent": {"O 2p": 98, "the rest": 1}, "shares_within_0.3_eV_of_the_conduction_band_bottom_percent": {"Mo 4d": 52, "W 5d": 38, "O 2p": 10, "the rest": 1}, "shares_of_the_highest_filled_state_percent": {"O 2p": 98, "the rest": 1}, "shares_of_the_lowest_empty_state_percent": {"Mo 4d": 57, "W 5d": 42, "O 2p": 1}}, "ground_state": {"method": "r²SCAN", "program": "our DFT code", "energy_above_hull_meV_per_atom": 75, "magnetic_order": "none"}, "notes_on_the_results": {"notes": ["The remaining notes are on the crystal's structure and ground state.", "Another structure of this formula, one from our own calculations in space group Pmn2_1, lies 72 meV per atom below the crystal.", "At its size, the gap in r²SCAN is typically 20 to 40% too narrow, by our tests, and can be under half the real one."]}, "run_times": {"this_property": ["Our DFT code, r²SCAN single point with density of states (16 atoms, 144 k-points, 968-point k-mesh for the density of states): 33 s on 16 vCPUs (AMD EPYC)."]}}